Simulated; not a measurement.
{"formula": "Sm(IO3)3", "space_group": "P2_1/c", "property": "point defect", "of": {"defect": "F on O's site", "site": ["O", "4e", 0.3627, 0.6641, 0.0466]}, "method": {"name": "r²SCAN supercell at one k-point, searched from several starting structures in PBEsol, corrected for its size, and set against HSE06's band edges", "program": "VASP 6.6.1, with our DFT code for the band edges and the permittivity, and pydefect 0.10.1 for the correction"}, "notes": ["The remaining notes are on the crystal's structure and ground state.", "Sm is calculated as trivalent, with its 4f electrons held in the core, so their moment and levels are left out. Its PAW file is pslibrary's, regenerated with an added f projector that was set by agreement with VASP.", "Sm's empty 4f level may really lie below the conduction band, and narrow the gap.", "The gap in r²SCAN is usually too narrow, unless a real 4f level lies inside it.", "The ground state's values with spin–orbit coupling are our DFT code's without it, plus the changes that VASP finds in r²SCAN, since our DFT code can't add it with our PAW files that hold 4f electrons in the core."], "caution": "Some of these results are doubtful; see the notes after them.", "values": {"host_band_gap_eV": 4.99, "stable_charges": null, "transition_levels": [{"charges": "+1/0", "above_valence_band_eV": null, "below_conduction_band_eV": null}, {"charges": "0/-1", "above_valence_band_eV": null, "below_conduction_band_eV": null}], "formation_energy_with_fermi_level_at_valence_band_top_eV": {"+1": -0.71, "0": null, "-1": 4.53}, "formation_energy_with_fermi_level_in_mid_gap_eV": null, "growth_for_these_energies": {"chemical_potentials_from_elements_at_0_K_eV": {"F": -2.66, "O": -0.05}, "in_equilibrium_with": ["I₂ gas at 1000 K and 1 bar", "solid Sm₃IO₈ (structure by analogy)", "solid SmF₃ from the Materials Project"]}, "unpaired_electrons": {"+1": 0, "0": 1, "-1": 0}}, "structure": {"cell": {"a": 7.205, "b": 8.596, "c": 13.499, "beta": 99.6}, "sites": [["Sm", "4e", 0.1736, 0.2433, 0.1444], ["I", "4e", 0.1692, 0.7061, 0.112], ["I", "4e", 0.2681, 0.0223, 0.8904], ["I", "4e", 0.3282, 0.544, 0.8578], ["O", "4e", 0.0224, 0.5232, 0.3873], ["O", "4e", 0.0283, 0.1691, 0.4864], ["O", "4e", 0.1478, 0.6919, 0.825], ["O", "4e", 0.1586, 0.5274, 0.1824], ["O", "4e", 0.233, 0.2086, 0.8256], ["O", "4e", 0.3207, 0.0792, 0.0205], ["O", "4e", 0.338, 0.0285, 0.2327], ["O", "4e", 0.3627, 0.6641, 0.0466], ["O", "4e", 0.4745, 0.1727, 0.6354]], "relaxed_in": "r²SCAN", "starting_structure": "a calculated one from the Materials Project"}, "ground_state": {"method": "r²SCAN", "program": "our DFT code", "energy_above_hull_meV_per_atom": 6, "magnetic_order_without_4f_moments": "none"}, "notes_on_the_results": {"notes": ["Charges from +1 to −1 were calculated, in a supercell of 104 atoms whose images lie 11.2 Å apart. There, at one mean-value k-point, away from Γ, VASP relaxed twelve defect structures with PBEsol, and then, with r²SCAN, the best at each charge that the defect held. A relaxation stops, often at its first step in the second functional, once it is predicted to gain under 4 meV more in the first or 8 meV in the second, and that gain is counted. One that runs out of steps may have up to 50 meV left. The size correction (after Kumagai and Oba) uses a static permittivity of 7.9 to 9.7 by axis. Of three sites it is on the one that is lowest at a charge of +1, by 0.16 and 0.20 eV in PBEsol. Its other charges were started only there, and on another site its levels may differ. Of the nine sites that O has, only three were calculated.", "Aligned by the mean electrostatic potential, HSE06's valence-band top lies 0.60 eV below r²SCAN's, and its conduction-band bottom 0.37 eV above r²SCAN's, whose gap is 4.03 eV with the supercell's settings. These values leave out spin–orbit coupling, which narrows the ground state's gap by 0.04 eV. The 4f electrons of Sm are held in the core, so any band edge, level or trapping that they would bring is left out. Unless it is said below, a deep level stays put while those edges move, so its depth changes by that edge's shift.", "The charges' crossing (+1/−1) lies 2.62 eV above the valence-band top.", "At a charge of +1, it has 1 I at 1.96 Å, where O had 1 I at 1.81 Å, and lies 0.5 Å off the site. At a charge of −1, it has 2 I at 2.31 to 2.46 Å and 1 O at 2.71 Å, where O had 1 I at 1.81 Å and 1 O at 2.89 Å (of which 1 I is now 3.10 Å away), and lies 0.7 Å off the site, and one I atom has moved 0.7 Å away from the defect's site. At a charge of 0 the defect has the localised electron. 39% of its orbital is on one I, with 41% in all on three O nearby. The I's 3 bonds to O, of 1.79 to 1.89 Å, lengthen by between 0.01 and 0.70 Å. The I moves 0.32 Å relative to those neighbours. Another bond of 2.40 Å, between one I and one O, shortens by 0.47 Å.", "By these energies the crystal can't form from I₂ and O₂ at 1000 K and 1 bar (−1.06 eV for I and −1.10 eV for O), so the growth that needs the least of those gases is taken, whether or not it is the best. The competing phases have Sm only as trivalent, so a real phase with another valence could raise the defect's least cost.", "The following capture's numbers are only for information, and aren't settled, since the energy of one of its two charges isn't. At a charge of 0 the defect can capture a hole from the valence-band top, which frees 2.06 eV. The atoms then move, by 5.8 amu^½ Å in mass-weighted distance, and give 1.59 eV to phonons, so the emission peaks at 0.46 eV. Of that relaxation, 0.23 eV is the correction for the cell's size, mostly for the ions' polarisation beyond it. The motion and its forces are only those within the cell. By the forces that set off that motion, the phonons' mean energy is 26 meV, and so the Huang–Rhys factor is 62. That makes the band 0.48 eV wide at half its height in the cold, and 0.70 eV at 300 K. The two states' parabolas cross 0.03 eV up, which is the classical barrier to capture without light. Any error in HSE06's gap passes into these energies.", "At a charge of 0 the electron is loosely trapped. In our tests such ones came out up to 1.1 eV deeper than in HSE06, so that charge's energy and levels aren't settled. That charge may be the lowest in mid-gap, so the energy there isn't settled.", "These numbers aren't settled, and are only for information. The charges that came out stable are +1, 0 and −1. With the Fermi level at the valence-band top, the formation energy came out at 1.35 eV at a charge of 0. A localised carrier's energy is from an orbital of the distorted cell without it, and moves with its band edge from r²SCAN to HSE06. Counted from the valence-band top, the runs put the level (+1/0) at 2.06 eV and the level (0/−1) at 3.18 eV. In mid-gap the formation energy came out at 1.35 eV.", "With the Fermi level less than 0.71 eV above the valence-band top, or less than 0.47 eV below the conduction-band bottom, its energy is below zero, so it would form until it had pushed the Fermi level back.", "Only the nearest neighbours are listed, so longer bonds may be left out. HSE06 often makes so wide a gap too narrow, by a few tenths of an eV or, in the widest, by over 2 eV, so levels may lie further from one edge or both than is given, and one just inside the true gap may be missed. The edges' error also passes into the formation energies of charged states, and of those with a shallow or localised carrier.", "The remaining notes are on the crystal's structure and ground state.", "The crystal lies 6 meV per atom above another structure of this formula, one built by analogy with a form of PrI₃O₉, in space group P2_1/c too but with its atoms arranged differently."], "on_the_method": {"known_error": "Twenty donors' levels were 0.15 eV from measured ones on average, but the seven deeper than 0.1 eV were 0.4 off and the worst 1.4; formation energies were 0.5 eV off for Schottky and Frenkel pairs, nearly all in halides, and a like calculation of neutral oxygen vacancies was 0.8 eV off."}}, "run_times": {"this_property": ["Our DFT code, r²SCAN single point (52 atoms, 18 k-points): 10 s on 16 vCPUs (AMD EPYC).", "Our DFT code, HSE06 single point with band energies (52 atoms, 8 k-points, bands at 1 k-point): 6.9 min on 32 vCPUs (Intel Xeon).", "Our DFT code, r²SCAN single point with band energies (52 atoms, 24 k-points, bands at 4 k-points): 12 s on 16 vCPUs (AMD EPYC).", "Our DFT code, r²SCAN DFPT Γ-point phonons, permittivity and Born charges with their ground state (52 atoms, 18 k-points): 83 min on 16 vCPUs (AMD EPYC).", "pydefect, finite-size charge corrections, 18 runs: 2 to 3 s each on 4 vCPUs (AMD EPYC), summing to 39 s.", "Its runs, timed or not, include those on the perfect crystal, and any on an element, but not those behind its hull of competing phases."]}}